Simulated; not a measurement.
{"film": "amorphous Ga–Zn oxide (Ga:Zn = 1:1)", "defect": "one added H", "method": "Plane-wave PAW DFT in VASP 6.6.1, with the potentials In_d, Ga_d_GW, Zn, O and H, at 450 eV, in a periodic amorphous cell of about 72 metal atoms, made self-consistent at the one k-point (¼, ¼, ¼). Each run begins with a rough one in PBEsol, which in a charged cell gives a BRMIX warning, as it starts from neutral atoms. Every run is a single point at a structure that r²SCAN relaxed in our DFT code, in a cell that a learned potential had quenched. A defect's structure is a minimum from a search about one site. It needn't be the lowest there, nor its charge the stable one. The cell has one defect for about 100 O, and a uniform background cancels any charge. Its O are matched to the perfect film's by the least movement, which also names any vacant site, and a distance from the defect is from the nearest of that site and its H. r²SCAN and LAK are meta-GGAs, and HSE06 is a screened hybrid. A quadrupole coupling, as NMR sees it, is C_Q = eQV_zz/h, where V_zz is the largest principal value in size of the electric field gradient at the nucleus, with the atoms at rest and no spin. η is that tensor's asymmetry, from 0 to 1, and near 1 the sign of C_Q means little. Q is 2.85783 for ²H, −25.58 for ¹⁷O, 772 for ¹¹⁵In, 107 for ⁷¹Ga and 122 for ⁶⁷Zn, in mb (Pyykkö, Mol. Phys. 116, 1328, 2018), the last good to 8%. The cores are frozen, so their polarisation is left out. The atoms described are any H, any hydroxyl's O, the nearest metal to any H on metal and, where electrons are trapped, the nearby metal or pair of metals whose spheres gain most s electrons in r²SCAN. Beside an H, those must also match the metals that hold the electrons in our DFT code. If that leaves no O or no metal, the most changed one is added, which is that within 4 Å whose 1s level the defect moves most, up or down. In, Ga and Zn count as bonded to O within 2.65, 2.35 and 2.5 Å, and to H within 2.45, 2.2 and 2.25, and H to O within 1.3.", "film's_making": "The film is modelled by 8 cubic, periodic and stoichiometric cells of 162 atoms, with no surface and no hydrogen of their own. A learned potential cooled each from a melt, at 10 K/ps from 1,900 to 700 K, at no pressure. r²SCAN relaxed the cells to zero pressure, though a cube keeps a shear stress of about 1 GPa, and aged them: it put a vacancy (neutral, and +2) or a proton at each O, or a hydride beside each metal atom, relaxed, undid that and relaxed again, and kept any form that was over 0.04 eV lower with no O–O or metal–metal bond. A wider search can still find lower ones. A sputtered or ALD film isn't made so, and its structure may differ.", "known_errors": "Against PySCF's r²SCAN with all electrons in 11 small molecules, the gradients at In, Ga and Zn were on average 10 to 12% too small with the usual potentials, and 2 to 4% with semicore ones, which free the next s and p shells. With either they were about 4% too small at O, and 3% too large at H. In four cells of amorphous InGaZnO₄, semicore potentials raised In's by 10%, Ga's by 9% and Zn's by 4%. No value here is corrected for that. In five defects' cells with the usual potentials, a cutoff of 600 eV or four k-points moved an element's in r²SCAN by under 1% on average. No larger cell was tried, and no second code has repeated a film.", "lab_check": "Against seven measured couplings of Zn, Ga and O in crystalline oxides and hydroxides, r²SCAN's median miss was 20%, which misses our bar of 15%, LAK's 20% and HSE06's 18%. r²SCAN's were 20 to 26% too small at three Ga, 43% at the one Zn, and up to 17% too large at three O. With semicore potentials, which we tried afterwards, its median miss was 18%. We found none at In or H, or in a film.", "series": "Quadrupole couplings: added H atoms in amorphous Ga–Zn oxide (Ga:Zn = 1:1)", "cell": {"name": "cell 8, site 161, from a later search", "atoms_with_no_defect": "Ga36 Zn36 O90", "side_Å": 12.65, "film's_density_g/cm³": 5.17}, "charge": "−1", "hydrogen_is": "H on metal", "atoms_within_4_Å_of_the_defect_or_described_below,_by_their_numbers_in_this_cell,_xyz_in_Å": "H 162: 0.00 0.00 0.00; Ga 3: 0.72 -1.30 -0.43; Zn 60: -0.18 2.10 -0.07; O 146: -1.51 1.16 1.26; O 93: 1.14 1.74 1.35; O 161: 2.51 -0.17 -0.50; O 76: -0.54 -1.75 -1.84; O 141: 0.16 -2.37 1.14; O 140: -0.34 1.78 -1.96; Ga 4: -0.12 1.05 2.50; Zn 52: -2.69 -0.45 0.87; Ga 10: 2.77 1.37 0.59; O 136: 0.13 -0.50 3.42; Ga 15: -0.72 -2.00 2.74; O 110: 1.61 -2.94 -1.05; Zn 48: 0.83 1.20 -3.38; O 148: -2.44 -1.69 2.28; O 82: -3.39 -1.39 -0.81; Zn 69: -1.94 1.40 -2.91; Ga 13: -2.38 -1.96 -2.35; Ga 11: 3.36 -0.34 -2.12; O 95: 2.04 -0.24 -3.43", "about_this_form": ["The perfect film here is a lower form of the cell, to which the search for this defect led.", "This form came from a search for H on metal, which usually isn't the lowest at this charge: in r²SCAN a hydroxyl beside a metal–metal bond is often lower.", "The film doesn't go back once this defect is undone, so its changes include a lasting rearrangement."], "nuclei": [{"nucleus": "²H of atom 162", "is": "an H on metal", "neighbours_(and_how_many_O_each_metal_has)": "Ga at 1.55 Å (4 O), Zn at 2.11 Å (4 O); nearest O at 2.28 and 2.48 Å", "C_Q_MHz": {"r²SCAN": 0.087, "LAK": 0.091, "HSE06": 0.088}, "η": {"r²SCAN": 0.05, "LAK": 0.05, "HSE06": 0.05}}, {"nucleus": "¹⁷O of atom 161", "is": "the most changed O within 4 Å", "neighbours_(and_how_many_O_each_metal_has)": "Ga at 1.83 Å (4 O), Ga at 1.90 Å (4 O), Ga at 2.12 Å (4 O)", "from_the_defect_Å": 2.57, "in_the_perfect_film": "Ga at 1.87 Å (4 O), Ga at 1.90 Å (4 O), Ga at 1.94 Å (4 O)", "moved_from_there_Å": 0.06, "in_the_perfect_film_in_r²SCAN": {"C_Q_MHz": 6.04, "η": 0.21}, "C_Q_MHz": {"r²SCAN": 5.48, "LAK": 5.12, "HSE06": 5.7}, "η": {"r²SCAN": 0.4, "LAK": 0.4, "HSE06": 0.41}}, {"nucleus": "⁷¹Ga of atom 3", "is": "the nearest metal to an H on metal", "neighbours": "O at 1.95, 1.96, 1.98 and 2.12 Å; H at 1.55 Å; nearest metal Ga at 2.82 Å", "from_the_defect_Å": 1.55, "in_the_perfect_film": "O at 1.79, 1.87, 1.90 and 1.90 Å; nearest metal Ga at 3.08 Å", "moved_from_there_Å": 0.28, "in_the_perfect_film_in_r²SCAN": {"C_Q_MHz": -14.8, "η": 0.93}, "C_Q_MHz": {"r²SCAN": -35.6, "LAK": -36.0, "HSE06": -37.0}, "η": {"r²SCAN": 0.18, "LAK": 0.18, "HSE06": 0.18}}], "other_atoms_within_4_Å": {"columns": "the atom (and its neighbours), its distance from the defect in Å, C_Q in MHz in the perfect film in r²SCAN, the same here in r²SCAN, LAK and HSE06, and η here in r²SCAN", "rows": ["Zn 60 (4 O and 1 H, was 4 O) 2.11 -24.3 -23.8 -24.2 -24.6 0.68", "O 146 (GaZn3) 2.28 2.08 2.25 2.17 2.31 0.90", "O 93 (Ga2Zn) 2.48 4.79 5.18 4.87 5.30 0.61", "O 76 (Ga3, was Ga2) 2.60 -5.88 3.51 -3.23 3.72 0.98", "O 141 (Ga3) 2.64 6.21 5.04 4.67 5.26 0.50", "O 140 (Zn4) 2.67 2.99 3.36 3.21 3.41 0.53", "Ga 4 (4 O) 2.72 14.1 -11.5 -11.4 -12.1 0.93", "Zn 52 (4 O) 2.87 21.6 20.4 20.7 20.7 0.66", "Ga 10 (4 O) 3.14 -18.8 -11.5 -11.5 -11.8 0.43", "O 136 (Ga2Zn) 3.46 5.83 6.01 5.61 6.18 0.17", "Ga 15 (4 O) 3.47 16.9 13.8 13.7 14.3 0.29", "O 110 (Ga2Zn) 3.51 5.31 -3.51 -3.37 -3.59 0.70", "Zn 48 (4 O) 3.68 -21.4 -19.0 -19.1 -19.8 0.22", "O 148 (GaZn2) 3.74 5.02 5.02 4.58 5.23 0.16", "O 82 (Ga2Zn2, was Ga2Zn) 3.75 4.26 3.03 2.87 3.18 0.24", "Zn 69 (4 O, was 5 O) 3.76 -36.0 43.4 44.2 43.8 0.59", "Ga 13 (5 O, was 4 O) 3.88 7.9 -11.8 -11.7 -12.2 0.60", "Ga 11 (4 O) 3.99 -6.2 10.8 10.8 11.4 0.51", "O 95 (Ga2Zn) 4.00 5.65 5.49 5.10 5.68 0.40"]}, "run_times": ["r²SCAN ground state, with core levels and field gradients, in VASP, 2 runs (162 to 163 atoms): 586 to 736 s each on 16 vCPUs (AMD EPYC, Intel Xeon).", "LAK ground state, with core levels and field gradients, in VASP (163 atoms): 643 s on 16 vCPUs (AMD EPYC).", "HSE06 ground state, with core levels and field gradients, in VASP (163 atoms): 3,078 s on 16 vCPUs (AMD EPYC)."]}